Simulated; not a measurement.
{"stack_from_the_bottom_up": "CoSi(001) | about 15 O atoms per nm² | CoSi(001)", "subject": "The electrical resistance and the adhesion of a join that holds foreign atoms, such as an etch, a precursor or the air leaves, as at the floor of a via in a chip's wiring.", "series": ["Conductors on both sides of about 15 O atoms per nm² (what changes is the conductor)", "O between two crystals of CoSi(001) (what changes is its amount)"], "method": {"structure": "Plane-wave PAW r²SCAN in our DFT code, at 0 K, with a smooth cutoff centred on 540 eV and no spin–orbit coupling. The slab has 182 atoms and 77 Å², with vacuum beyond it and a dipole correction. Its crystals share one plane lattice, at which each bulk was relaxed along the normal. Each lead's outer planes keep that bulk's spacing, and the upper ones move as one block. The rest was relaxed with 12 k-points in the plane and 0.2 eV of Gaussian smearing, with spin. The candidate forms were ranked without spin, and only the lowest few were tried with it.", "search": "The learned potentials PET-MAD-XS and PET-MAD proposed forms, in 3,690 relaxations and short anneals. Those varied each crystal's translation and twin, the foreign atoms' places, those of a compound's unlike atoms, and the number of each lead's atoms at its face (by whole formula units), which come from or go to its bulk. The first, independent searches ended 0.22, 0.24, 0.28 and 0.32 J/m² over PET-MAD's lowest, and others went on from their forms, so a lower one may well exist. r²SCAN relaxed 12 forms, and the lowest that kept both leads' crystals whole is given. The faces, their orientation and the repeat were chosen, and the foreign atoms were kept at the join and from forming a gas's molecules, so their loss wasn't tried.", "resistance": "Landauer transmission at zero bias between two semi-infinite perfect crystals, from plane-wave PAW DFT in our DFT code, in r²SCAN, PBEsol and LDA, all on one structure. The junction's potential comes from a slab of 358 atoms, with about 15 Å or more of each crystal, k-points that span 38 Å or more, Fermi–Dirac occupations at 300 K and no search for lower electronic states. Each crystal's potential comes from a bulk run of its own. The plane waves fade out smoothly around 540 eV in r²SCAN, 510 eV in PBEsol and 540 eV in LDA. The conductance per area, G, is averaged over the electrons' energies at 300 K, with the atoms at rest, and is summed over 1,085 inequivalent k-points in r²SCAN, which the program refined. With G₁ and G₂ the perfect crystals' ballistic conductances, the specific resistance is 1/G − (1/G₁ + 1/G₂)/2, a formula that takes the arriving electrons' directions to be randomised. G is both spins' sum, as if they mixed freely in the crystals. 1 fΩ m² is 10⁻¹⁵ Ω m².", "adhesion": "The work of separation is the least that was found for a cut at the join, with the foreign atoms free to take any place on either face, so a fast crack may need more. The leads' atoms only relax after each such move, though that can rebuild a face. None comes from or goes to the bulk on parting, so the faces keep any vacancies of the join. The potentials relaxed 1,114 partings, and r²SCAN their best 6. Those came from two independent searches, whose works differed by 0.02 J/m² (1.7%). They tried other places for the foreign atoms only in cuts that ran among them or within about a plane of the nearest, though then from any depth, and only relaxed the other cuts. Each half keeps the stack's plane lattice, and was shaken and relaxed by r²SCAN, with no other search for reconstructions. The energies are single points with 24 k-points and 0.15 eV of smearing, extrapolated to none, each with a search for lower electronic states, which tries other magnetic orders in r²SCAN only. PBEsol and RPBE use r²SCAN's structures, scaled evenly to their own mean volume of the two leads."}, "checks_and_errors": {"resistance": "This method missed its lab check. On sharp joins of 27 pairs of elemental metals, the main method differed from the resistances measured in cold, mostly sputtered multilayers by a factor of 1.8 on average, with 16 too high, and several off by over threefold. A magnet counted by a quarter of the sum of its two spins' resistances. Without the 4 pairs that mix most in those samples the mean factor was 1.6. Where two pairs' measurements differ by over 75%, it ordered them rightly 83% of the time. Through a layer of h-BN it was many orders of magnitude under the one measurement, whose transferred sheet may not have been in clean contact. We found no usable measurement for a conducting liner, a residue or a compound's join. As a second code, SIESTA with TBtrans repeated 88 of our smaller junctions in PBEsol, on the same structures and by the same formula. Of those, 53 had a liner or residue, and 81 were drawn at random. It gave no result on 2 more. It hadn't finished 2 more. Our DFT code's whole resistance differed from SIESTA's by a median 1.9%, and by at most 17%.", "adhesion": "Works of adhesion missed our lab check, on 12 similar pairs, nearly all with Cu. Clean cells at 0 K differed from the measurements, most of which were made hot, by 99% of their size on average (10 too high).", "our_tests_of_these_stacks": "In 12 stacks, longer leads with refined k-points moved the resistance by under 4%, but by 9% through graphene. In eight, denser k-points moved the work by under 1%. The structure is far less sure. Nearly tied forms have differed twofold in resistance. In ten such joins a repeat of 1.6 to 2 times the area, with nearly the same amount, changed the resistance by a median 11% and by up to 33%. It changed the work by a median 11% and by up to 43%, except that the weakest join's doubled. Those changes include any misses of the searches. In 12 drawn at random, a search of twice the effort from another seed ended over 0.01 J/m² lower twice and higher twice, by up to 0.09 J/m² (about 4% of a typical work). ", "limits": "A join with foreign atoms is in the lowest form that was found with the conductors' faces free to rearrange, and not as a process would leave it. Leads of one conductor are aligned or twinned, so their clean join has no ordinary grain boundary and little or no resistance, whereas two conductors' has its own. The repeat is too small for wide islands. Semilocal functionals can make an oxide or a halide conduct too well."}, "layers_in_r²SCAN": {"lower CoSi": {"crystal": "B20", "surface_cells": 4, "principal_strains_in_the_plane_percent": [0.0, 0.0], "strain_along_the_normal_percent": 0.0}, "O": {"atoms": {"O": 12}, "atoms_per_nm2": 15.6, "range_of_their_heights_A": 2.38}, "upper CoSi": {"crystal": "B20", "surface_cells": 4, "principal_strains_in_the_plane_percent": [0.0, 0.0], "strain_along_the_normal_percent": 0.0, "least_angle_between_its_closest_rows_and_those_of_the_crystal_below_deg": 0}, "the_conductor's_atoms_at_the_join_beyond_two_perfect_faces": 10}, "resistance": {"by_method": {"LDA": {"specific_resistance_fOhm_m2": 100, "conductance_per_fOhm_m2": 0.008845, "perfect_crystal's_ballistic_conductance_per_fOhm_m2": 0.078, "percent_of_channels_reflected": 88.7, "specific_resistance_by_spin_fOhm_m2": {"up": 168, "down": 271}, "program's_estimate_of_the_k_sum's_error_in_the_conductance_percent": 0.9}}, "range_across_methods_as_percent_of_their_mean": 135.1, "what_it_adds_to_a_via_of_10_by_10_nm_in_r²SCAN_ohm": 3530, "spin": "r²SCAN's resistance is with spin, and with moments of up to 2.1 μB at or near the join. Without spin the same structure has 183 fΩ m² (48% less), though that slab has about 15 Å of each crystal, k-points that span 57 Å and Fermi–Dirac occupations at 300 K. PBEsol and LDA kept moments too, so the value without spin needn't be the truer one.", "r²SCAN_without_spin": {"specific_resistance_fOhm_m2": 183, "conductance_per_fOhm_m2": 0.005044, "perfect_crystal's_ballistic_conductance_per_fOhm_m2": 0.0657, "percent_of_channels_reflected": 92.3, "program's_estimate_of_the_k_sum's_error_in_the_conductance_percent": 0.9, "doubts": ["In r²SCAN: the program recommends a higher cutoff, though in four stacks with CoSi one that was 1.6 times as high changed PBEsol's resistance by under 0.3%.", "Some of these results are doubtful; see the notes after them."], "notes_on_the_results": {"doubts": ["In r²SCAN: a crystal's potential in the slab strays from its bulk's by over 0.15 eV somewhere, so the slab may be too short.", "In r²SCAN: a crystal has few channels. "]}}}, "adhesion": {"the weakest cut": {"work_of_separation_J_m2": {"r²SCAN": 1.12, "PBEsol": 1.09, "RPBE": 0.68}, "O_atoms_on_each_half": {"lower": 12, "upper": 0}, "outer_layers_of_each_relaxed_half_ending_at_its_face": {"lower": "9 Co + 6 Si (over 1.1 Å) / 1 Co / 11 O + 8 Si + 2 Co (over 1.8 Å) / 1 O", "upper": "4 Co + 4 Si / 4 Co + 4 Si / 4 Co + 4 Si / 5 Co + 3 Si"}, "work_functions_of_the_parted_faces_in_r²SCAN_eV": {"lower half": 5.73, "upper half": 4.55}}}, "other_low_forms": [{"r²SCAN_energy_over_the_given_form_J_m2": 0.046, "r²SCAN_specific_resistance_fOhm_m2": 157, "doubts": ["In r²SCAN: the program recommends a higher cutoff, though in four stacks with CoSi one that was 1.6 times as high changed PBEsol's resistance by under 0.3%.", "Some of these results are doubtful; see the notes after them."], "notes_on_the_results": {"doubts": ["In r²SCAN: a crystal has few channels. "]}}, {"r²SCAN_energy_over_the_given_form_J_m2": 0.046, "r²SCAN_specific_resistance_fOhm_m2": 150, "doubts": ["In r²SCAN: the program recommends a higher cutoff, though in four stacks with CoSi one that was 1.6 times as high changed PBEsol's resistance by under 0.3%.", "Some of these results are doubtful; see the notes after them."], "notes_on_the_results": {"doubts": ["In r²SCAN: a crystal has few channels. "]}}], "with_copper_for_comparison": {"Cu(111) | about 15 O atoms per nm² | Cu(111)": {"specific_resistance_fOhm_m2": {"r²SCAN": 2.24, "PBEsol": 2.09, "LAK": 2.35}, "work_of_separation_J_m2": {"r²SCAN": 0.81, "PBEsol": 0.86}, "notes": ["On parting, 12 Cu of the leads moved by over 1 Å (up to 3.9), and the work includes whatever that rebuilding gains."]}}, "bonds_and_charges_in_r²SCAN": {"O": {"its_atoms": {"O": {"atoms": 12, "mean_bader_charge_e": -1.67, "mean_hirshfeld_moment_muB": 0.01}}, "their_neighbours": {"O-O": {"shortest_A": 2.44}, "O-Si": {"shortest_A": 1.58, "within_2.12_A": {"for_each_atom": 2.0, "mean_A": 1.66}}, "O-Co": {"shortest_A": 1.96, "within_2.35_A": {"for_each_atom": 0.5, "mean_A": 2.11}}}, "the_leads'_atoms_within_its_range_of_heights": {"Si": {"atoms": 7, "mean_bader_charge_e": 2.38, "mean_hirshfeld_moment_muB": 0.0}}, "the_leads'_atoms_that_it_touches_beyond_that_range": {"Co": {"atoms": 6, "mean_bader_charge_e": 0.1, "mean_hirshfeld_moment_muB": 1.37}, "Si": {"atoms": 2, "mean_bader_charge_e": 1.78, "mean_hirshfeld_moment_muB": -0.04}}}, "the leads' deeper relaxed planes": {"lower CoSi": {"Co": {"atoms": 16, "mean_bader_charge_e": -0.49, "mean_hirshfeld_moment_muB": 0.2}, "Si": {"atoms": 16, "mean_bader_charge_e": 0.51, "mean_hirshfeld_moment_muB": -0.02}}, "upper CoSi": {"Co": {"atoms": 16, "mean_bader_charge_e": -0.48, "mean_hirshfeld_moment_muB": 0.33}, "Si": {"atoms": 16, "mean_bader_charge_e": 0.51, "mean_hirshfeld_moment_muB": -0.02}}}, "net_bader_charge_e_per_nm2": {"O": -26.1}}, "notes": ["From the bottom up, the repeat's layers of atoms around the O are 4 Co + 4 Si / 10 Co + 6 Si (over 1.0 Å) / 1 Co / 11 O + 8 Si (over 1.9 Å) / 1 Co + 1 O / 9 Co + 7 Si (over 1.2 Å) / 4 Co + 4 Si, with 1.8, 1.6, 1.5, 1.6, 1.7 and 1.8 Å between their mean heights. The plane there that the fewest bonds between the leads' atoms cross has 4% as many as in the lower crystal, counting a bond as fading from 2.36 to 2.64 Å.", "On parting, 3 Si + 1 Co of the leads moved by over 1 Å (up to 3.7), and the work includes whatever that rebuilding gains.", "In r²SCAN, PBEsol and LDA: a crystal has few channels. ", "In r²SCAN, PBEsol and LDA: the program recommends a higher cutoff, though in four stacks with CoSi one that was 1.6 times as high changed PBEsol's resistance by under 0.3%.", "In PBEsol and LDA: a crystal's potential in the slab strays from its bulk's by over 0.15 eV somewhere, so the slab may be too short.", "In PBEsol and LDA: some or all of the moments that the run started with faded.", "The largest moment between the leads is 2.1 μB in r²SCAN, 1.8 μB in PBEsol and 1.7 μB in LDA.", "r²SCAN found moments of up to 2.1 μB in the stack, 1.9 μB in the lower half and 2.0 μB in the upper half, counting the slab's far faces.", "PBEsol found moments of up to 1.8 μB in the stack, 1.6 μB in the lower half and 1.8 μB in the upper half, counting the slab's far faces.", "RPBE found moments of up to 1.9 μB in the stack, 1.7 μB in the lower half and 1.9 μB in the upper half, counting the slab's far faces."], "structure": {"about": "The relaxed slab. Its first 32 atoms and its next 32 are perfect crystal, which the lower and the upper lead continue.", "cell_A": [[8.7648, 0.0, 0.0], [0.0, 8.7648, 0.0], [0.0, 0.0, 40.0]], "atoms_A": [["Co", 3.106, 2.191, 9.606], ["Co", 3.106, 6.574, 9.606], ["Co", 7.488, 2.191, 9.606], ["Co", 7.488, 6.574, 9.606], ["Si", 2.238, 0.047, 9.559], ["Si", 2.238, 4.429, 9.559], ["Si", 6.621, 0.047, 9.559], ["Si", 6.621, 4.429, 9.559], ["Si", 0.868, 2.238, 8.738], ["Si", 0.868, 6.621, 8.738], ["Si", 5.25, 2.238, 8.738], ["Si", 5.25, 6.621, 8.738], ["Co", 0.0, 0.0, 8.691], ["Co", 0.0, 4.382, 8.691], ["Co", 4.382, 0.0, 8.691], ["Co", 4.382, 4.382, 8.691], ["Co", 2.191, 0.915, 7.415], ["Co", 2.191, 5.297, 7.415], ["Co", 6.574, 0.915, 7.415], ["Co", 6.574, 5.297, 7.415], ["Si", 3.059, 3.059, 7.368], ["Si", 3.059, 7.441, 7.368], ["Si", 7.441, 3.059, 7.368], ["Si", 7.441, 7.441, 7.368], ["Si", 0.047, 0.868, 6.547], ["Si", 0.047, 5.25, 6.547], ["Si", 4.429, 0.868, 6.547], ["Si", 4.429, 5.25, 6.547], ["Co", 0.915, 3.106, 6.5], ["Co", 0.915, 7.488, 6.5], ["Co", 5.297, 3.106, 6.5], ["Co", 5.297, 7.488, 6.5], ["Co", 7.391, 4.59, 28.49], ["Co", 7.391, 0.207, 28.49], ["Co", 3.009, 4.59, 28.49], ["Co", 3.009, 0.207, 28.49], ["Si", 8.259, 6.828, 28.537], ["Si", 8.259, 2.446, 28.537], ["Si", 3.877, 6.828, 28.537], ["Si", 3.877, 2.446, 28.537], ["Si", 5.247, 4.637, 29.357], ["Si", 5.247, 0.254, 29.357], ["Si", 0.865, 4.637, 29.357], ["Si", 0.865, 0.254, 29.357], ["Co", 6.115, 6.781, 29.404], ["Co", 6.115, 2.399, 29.404], ["Co", 1.732, 6.781, 29.404], ["Co", 1.732, 2.399, 29.404], ["Co", 8.306, 7.696, 30.681], ["Co", 8.306, 3.313, 30.681], ["Co", 3.924, 7.696, 30.681], ["Co", 3.924, 3.313, 30.681], ["Si", 7.439, 5.457, 30.728], ["Si", 7.439, 1.075, 30.728], ["Si", 3.056, 5.457, 30.728], ["Si", 3.056, 1.075, 30.728], ["Si", 6.068, 7.648, 31.549], ["Si", 6.068, 3.266, 31.549], ["Si", 1.685, 7.648, 31.549], ["Si", 1.685, 3.266, 31.549], ["Co", 5.2, 5.504, 31.596], ["Co", 5.2, 1.122, 31.596], ["Co", 0.818, 5.504, 31.596], ["Co", 0.818, 1.122, 31.596], ["Co", 3.186, 3.292, 16.231], ["Co", 2.199, 5.57, 16.178], ["Co", 2.29, 1.016, 16.119], ["Co", 0.897, 3.1, 15.265], ["Si", 3.102, 7.57, 16.099], ["Si", 7.405, 3.056, 16.104], ["Si", 7.369, 7.569, 16.102], ["Si", 0.049, 5.211, 15.489], ["Si", 4.425, 0.899, 15.45], ["Si", 4.426, 5.329, 15.645], ["Co", 8.754, 0.941, 15.759], ["Co", 0.88, 7.539, 15.264], ["Co", 5.289, 3.166, 15.222], ["Co", 5.275, 7.481, 15.191], ["Co", 3.128, 2.217, 14.016], ["Co", 3.114, 6.586, 13.97], ["Co", 7.464, 2.202, 13.962], ["Co", 7.522, 6.534, 13.991], ["Si", 2.198, 0.097, 13.974], ["Si", 2.321, 4.443, 14.118], ["Si", 6.656, 0.072, 13.983], ["Si", 6.622, 4.44, 13.974], ["Si", 0.85, 2.204, 13.178], ["Si", 0.88, 6.611, 13.158], ["Si", 5.257, 2.235, 13.131], ["Si", 5.239, 6.611, 13.127], ["Co", 8.747, 8.752, 13.08], ["Co", 8.754, 4.359, 13.074], ["Co", 4.36, 0.002, 13.091], ["Co", 4.361, 4.376, 13.062], ["Co", 2.185, 0.926, 11.806], ["Co", 2.185, 5.284, 11.847], ["Co", 6.572, 0.9, 11.796], ["Co", 6.58, 5.304, 11.816], ["Si", 3.046, 3.054, 11.782], ["Si", 3.052, 7.45, 11.763], ["Si", 7.43, 3.05, 11.764], ["Si", 7.442, 7.442, 11.763], ["Si", 0.048, 0.866, 10.948], ["Si", 0.054, 5.257, 10.946], ["Si", 4.427, 0.87, 10.949], ["Si", 4.428, 5.252, 10.941], ["Co", 0.92, 3.122, 10.901], ["Co", 0.918, 7.484, 10.892], ["Co", 5.3, 3.114, 10.89], ["Co", 5.299, 7.486, 10.89], ["Co", 8.298, 7.827, 22.002], ["Co", 8.28, 3.358, 21.928], ["Co", 4.012, 7.816, 21.914], ["Co", 3.935, 3.488, 21.988], ["Si", 7.507, 5.659, 21.952], ["Si", 7.5, 1.167, 22.0], ["Si", 6.634, 5.448, 18.447], ["Si", 3.123, 1.067, 21.865], ["Si", 6.118, 7.729, 22.538], ["Si", 6.13, 3.258, 22.55], ["Si", 1.771, 7.711, 22.391], ["Si", 1.641, 3.357, 22.628], ["Co", 5.246, 5.518, 22.807], ["Co", 5.244, 1.165, 22.871], ["Co", 0.823, 5.601, 22.877], ["Co", 0.924, 1.17, 22.861], ["Co", 7.38, 4.587, 24.102], ["Co", 7.386, 0.212, 24.147], ["Co", 2.986, 4.587, 24.042], ["Co", 2.997, 0.191, 24.117], ["Si", 8.269, 6.861, 24.154], ["Si", 8.282, 2.461, 24.121], ["Si", 3.812, 6.813, 23.97], ["Si", 3.866, 2.441, 24.097], ["Si", 5.248, 4.628, 24.909], ["Si", 5.251, 0.242, 24.94], ["Si", 0.862, 4.651, 24.947], ["Si", 0.881, 0.241, 24.942], ["Co", 6.142, 6.754, 25.02], ["Co", 6.154, 2.395, 25.008], ["Co", 1.779, 6.768, 25.029], ["Co", 1.768, 2.398, 25.027], ["Co", 8.305, 7.709, 26.294], ["Co", 8.314, 3.317, 26.272], ["Co", 3.939, 7.679, 26.237], ["Co", 3.921, 3.328, 26.256], ["Si", 7.447, 5.455, 26.339], ["Si", 7.44, 1.08, 26.341], ["Si", 3.065, 5.452, 26.32], ["Si", 3.068, 1.065, 26.336], ["Si", 6.064, 7.655, 27.15], ["Si", 6.06, 3.27, 27.145], ["Si", 1.69, 7.65, 27.154], ["Si", 1.688, 3.275, 27.156], ["Co", 5.191, 5.518, 27.19], ["Co", 5.198, 1.124, 27.2], ["Co", 0.821, 5.506, 27.205], ["Co", 0.816, 1.135, 27.202], ["O", 2.85, 6.101, 19.522], ["O", 6.767, 0.294, 19.46], ["Si", 2.214, 5.1, 18.335], ["Si", 8.445, 3.654, 19.735], ["Si", 4.242, 6.987, 19.848], ["O", 3.181, 3.725, 18.423], ["Si", 8.004, 8.045, 19.856], ["Co", 6.483, 0.913, 16.178], ["Si", 5.67, 0.463, 18.249], ["O", 2.992, 2.16, 20.554], ["O", 0.786, 4.711, 19.086], ["O", 8.662, 2.355, 18.75], ["Co", 6.659, 5.316, 16.227], ["Si", 3.356, 2.223, 18.979], ["Co", 6.398, 4.437, 20.561], ["Co", 2.887, 5.599, 21.681], ["O", 5.337, 5.684, 19.486], ["O", 2.293, 1.3, 18.172], ["O", 7.645, 6.694, 18.924], ["O", 4.872, 1.814, 18.761], ["O", 4.587, 7.976, 18.553], ["Si", 0.623, 1.122, 17.96], ["Co", 0.133, 6.486, 17.385], ["O", 0.482, 8.538, 18.878]]}, "run_times": ["r²SCAN relaxation of a bulk crystal, in our DFT code (8 atoms): 12 s on 16 vCPUs (AMD EPYC).", "r²SCAN relaxation of the bulk crystals on their common plane lattice, in our DFT code (8 atoms): 23 s on 16 vCPUs (AMD EPYC).", "search for the stack's forms with the learned potentials PET-MAD-XS and PET-MAD, 13 runs (178 to 190 atoms): 2,366 to 10,727 s each on 16 vCPUs (AMD EPYC, Intel Xeon).", "r²SCAN relaxation of the stack, in our DFT code, 15 runs (178 to 190 atoms): 25 to 249 s each on one H200.", "r²SCAN single point of a strained bulk crystal, in our DFT code (8 atoms): 44 s on 16 vCPUs (AMD EPYC).", "r²SCAN single point, in our DFT code, 10 runs (80 to 182 atoms): 132 to 834 s each on one H200.", "search for the weakest cut with the learned potentials PET-MAD-XS and PET-MAD, 2 runs (182 atoms): 893 to 1,862 s each on 16 vCPUs (AMD EPYC).", "r²SCAN relaxation of one of the parted halves, in our DFT code, 14 runs (80 to 102 atoms): 11 to 73 s each on one H200.", "PBEsol relaxation of a bulk crystal, in our DFT code (8 atoms): 11 s on 16 vCPUs (AMD EPYC).", "PBEsol single point, in our DFT code, 3 runs (80 to 182 atoms): 22 to 79 s each on one H200.", "RPBE relaxation of a bulk crystal, in our DFT code (8 atoms): 15 s on 16 vCPUs (AMD EPYC).", "RPBE single point, in our DFT code, 3 runs (80 to 182 atoms): 20 to 48 s each on one H200.", "r²SCAN transmission in our DFT code, 8 runs (358 atoms): 421 to 3,582 s each on one H100.", "PBEsol transmission in our DFT code (358 atoms): 440 s on one H100.", "LDA transmission in our DFT code, 2 runs (358 atoms): 464 to 2,771 s each on one H100."]}